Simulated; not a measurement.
{"property": "capture of carriers at a defect's level", "host": "α-quartz SiO₂", "formula": "SiO2", "space_group": "P3_221", "defect": "Ga on a site of Si next to Ge on a site of Si", "symbol": "Ga_Si–Ge_Si", "level": "(+1/0)", "series": ["Capture at the levels of Ga_Si–Ge_Si in α-quartz SiO₂", "Capture at the (+1/0) level of Ga_Si in α-quartz SiO₂, alone and with a neighbouring defect", "Capture at the (+1/0) level of Ge_Si in α-quartz SiO₂, alone and with a neighbouring defect"], "method": "Every value is calculated by DFT, and not measured, in our plane-wave PAW DFT code. Each is under its method's name: the screened hybrid HSE06; DD-r²SCAN, which is r²SCAN with a share of 1/ε∞ = 0.417 of unscreened exact exchange; the middle-range hybrid HISS; or plain r²SCAN, whose gap is too narrow. The cell has 144 sites, on r²SCAN's lattice, with one mean-value k-point and smooth cutoffs centred on 510 eV (HSE06 and HISS) and 540 eV (DD-r²SCAN and r²SCAN). Each charge's start came from a search of many sites, shapes and spins in r²SCAN and HSE06, on an earlier build. HSE06 relaxed those starts. To find two states that a downhill path joins, one charge's structure is then given the other charge and relaxed. Each method relaxed both states at those spins, and followed each along the line through the minima, with closed shells kept unpolarised. Lower electronic states were searched for at both minima's structures, and not at the other points. The points take a looser SCF tolerance than the default, which moved a test's energy by under 0.2 meV. Where the carrier leaves its orbital on the defect, the difference of the two curves is extended as a straight line. Levels have Kumagai and Oba's correction (Phys. Rev. B 89, 195205), and count from that method's own band edges. The ions beyond the cell are added, as a second vibration that a point charge displaces, to the relaxation energies, Huang–Rhys factors, light, barriers and cross-sections. Cross-sections follow Alkauskas, Yan and Van de Walle (Phys. Rev. B 90, 075202), on each method's anharmonic curves. All take HSE06's electron–phonon coupling with the bands within 26 meV of the edge, uncorrected for the cell's charge, and a point charge's Sommerfeld factor at HSE06's harmonic mean mass. That analysis is by our own code. There is no spin–orbit coupling, dispersion term, vibrational entropy or narrowing of the gap by vibrations.", "lab_check": {"result": "This kind missed most of the marks that were set before it was compared with measurements. Only its levels passed. The figures are HSE06's, mostly for Si, Ge and GaN, and no gate oxide or silicon nitride was checked.", "levels": "Passed in HSE06 and DD-r²SCAN, and missed in the other two. 55 of 57 were found, and missed by 0.13 eV on average (10% of the gap), and by up to 0.67. DD-r²SCAN's missed by 0.13, HISS's by 0.18 and r²SCAN's by 0.28. Differences within a host missed by 0.14 eV, which is 90% of their mean size, though those over 0.2 eV had the right sign in 93% of pairs. The only three in oxides (Ga₂O₃ and ZnO) were all about 0.4 eV too shallow (34 to 71% of their depth). HSE06's gaps of GaN and AlN are 8% too narrow, and the other hybrids' 5 to 16% too wide. Oxides' gaps may be further off.", "relaxation_energies": "Missed. 20 were too large by 0.17 eV on average (53% of the measured mean), as an offset and not a factor, and the other hybrids' were larger still. In GaN about 0.07 eV of that comes from how the measured ones are defined. Changes within a host were good to 28%, and those over 0.1 eV had the right sign in 96% of pairs. Ten phonon energies were 37% too low, largely as they leave out the ions beyond the cell.", "light": "Missed. All 16 energies were too low, by 0.45 eV on average (17%; DD-r²SCAN's missed by 12% and HISS's by 11%) and by up to 1.3 in ZnO, though changes over 0.2 eV within a host all had the right sign. Ten widths in GaN were within 11% on average, but their order was unreliable.", "cross_sections": "Missed badly. 30 of 44 got a value. The 16 that release under three times their relaxation energy were off by a median factor of 10, and by up to 10⁵. The other 14 were off by a median factor of about 6,000, and by up to 10¹⁰ or more, nearly all too low, as were all 7 at attractive centres.", "barriers": "Missed. The cross-sections' own had a value for only 11, which missed by 0.02 eV on average, or as much as their size. Of the 16 classical barriers on the curves, 8 were under 0.1 eV, and the rest were 0.12 to 2.3 eV. So a high barrier or a small cross-section here doesn't show that the real capture is slow."}, "known_error": "A random sample, of 69 levels of 25 defects, was repeated in HSE06 in a cell about twice as large, at one k-point. In gaps over 2 eV the levels moved by 0.3% of the gap on average, the relaxation energies by 1.5% of their mean and the barriers by 5% of theirs. In narrower gaps those were 1.3%, 7% and 27%, the last mostly in a few cases. Cross-sections typically moved under twofold, but at worst by over 10⁵ (in Ge). By the later, fuller set of those repeats, about one in nine distances between the minima, and one in seven Huang–Rhys factors, moved by 10% or more. Searching 26 crossings in all coordinates changed their barriers by about 20% of their mean, and lowered 5 by over 0.1 eV. In a small cell, VASP's HSE06 repeated 172 sums of the two relaxation energies to 0.3% of their mean in the wider gaps, and to 0.5% in the narrower. In one more it ended in another electronic state, and was 55% higher. A barrier that rests on an extended curve is rough. Searching 61 defects again, with three times the random moves, found a lower state at 7 of their 183 stable charges (4%).", "definitions": "Q is the mass-weighted distance along the straight line from the higher charge's minimum (x = 0) to the lower's (x = 1). A charge's relaxation energy is its energy at the other's structure above its own minimum. Its phonon energy is from the cell's curvature along Q about that minimum, and its Huang–Rhys factor counts the phonons in its relaxation. A barrier on the curves is the least classical energy at which the two states meet, with the carrier at its band's edge. Tunnelling or a crossing off the line can make a real activation energy far lower, and a repulsive centre's field adds to it. Marcus's is (released − λ)²/4λ, for the mean relaxation energy λ, where the two are within twofold. A capture is inverted if it releases more than the final charge's relaxation energy. Light's energies are vertical ones, between the level and that band's edge. They're given where they lie in the gap and both charges keep the carrier on the defect, and don't show that it glows. A width is at half height, for a Gaussian. It takes one vibration along the line for all those in the cell, and so is narrower than they would give wherever soft and stiff ones both take part. A cross-section is for direct capture by many phonons alone, into one final structure, and is the coefficient over √(3kT/m), with the density-of-states mass. It leaves out capture through excited or hydrogen-like states, other vibrations, Auger capture and light, so a real one can be far larger. The carrier is taken to be in its band, though many oxides trap holes by themselves. A host's atom between the sites, with an empty site beside it, has sometimes just swung aside by about 1 Å, with its bonds whole. A small v is a vacancy.", "notes_with_values_in_HSE06_unless_they_name_another_method": ["Some of these results are doubtful; see the notes after them."], "band_gap_eV": {"HSE06": 7.82, "DD-r²SCAN": 10.58, "HISS": 8.97, "r²SCAN": 6.61}, "level_above_valence_band_eV": {"HSE06": 0.15, "DD-r²SCAN": 1.82, "HISS": 0.7, "r²SCAN": -0.19}, "distance_between_the_minima_u½Å": {"HSE06": 2.35, "DD-r²SCAN": 2.69, "HISS": 2.67, "r²SCAN": 0.64}, "longest_move_of_an_atom_Å": {"HSE06": 0.16, "DD-r²SCAN": 0.2, "HISS": 0.2, "r²SCAN": 0.06}, "part_of_each_relaxation_energy_from_ions_beyond_the_cell_eV": 0.33, "states": [{"charge": 1, "net_spin_μB": 2, "structure_in_HSE06": "One Ge lies on a 4-fold site of Si, with 4 O at 1.70 to 1.84 Å. One Ga lies on a 4-fold site of Si, with 4 O at 1.74 to 1.95 Å. Those two atoms are 3.42 Å apart.", "relaxation_is_a_rough_one_from_an_extended_curve_in": "HSE06 and HISS", "relaxation_energy_eV": {"HSE06": 0.92, "DD-r²SCAN": 1.47, "HISS": 1.34, "r²SCAN": 0.37}, "phonon_energy_meV": {"HSE06": 31, "DD-r²SCAN": 35, "HISS": 34, "r²SCAN": 26}, "Huang_Rhys_factor": {"HSE06": 22.0, "DD-r²SCAN": 35.0, "HISS": 32.0, "r²SCAN": 4.0}}, {"charge": 0, "net_spin_μB": 1, "structure_in_HSE06": "One Ge lies on a 4-fold site of Si, with 4 O at 1.71 to 1.81 Å. One Ga lies 0.37 Å from a 4-fold site of Si, with 4 O at 1.76 to 2.01 Å. Those two atoms are 3.48 Å apart.", "relaxation_energy_eV": {"HSE06": 1.15, "DD-r²SCAN": 1.71, "HISS": 1.64, "r²SCAN": 0.39}, "phonon_energy_meV": {"HSE06": 41, "DD-r²SCAN": 44, "HISS": 43, "r²SCAN": 33}, "Huang_Rhys_factor": {"HSE06": 23.0, "DD-r²SCAN": 34.0, "HISS": 33.0, "r²SCAN": 4.3}}], "electron_capture": {"reaction": "Ga_Si–Ge_Si(+1) + e⁻ → Ga_Si–Ge_Si(0)", "centre": "attractive", "energy_released_eV": {"HSE06": 7.67, "DD-r²SCAN": 8.76, "HISS": 8.27, "r²SCAN": 6.8}, "barrier_rests_on_an_extended_curve_in": "HSE06, DD-r²SCAN, HISS and r²SCAN", "barrier_on_the_curves_eV": {"HSE06": "over 2.5", "DD-r²SCAN": "over 2.5", "HISS": "over 2.5", "r²SCAN": "over 2.5"}, "Marcus's_barrier_eV": {"HSE06": "over 2.5", "DD-r²SCAN": "over 2.5", "HISS": "over 2.5", "r²SCAN": "over 2.5"}, "emitted_light_eV": {"HSE06": 6.52, "DD-r²SCAN": 7.05, "HISS": 6.64, "r²SCAN": 6.41}, "its_width_at_0_K_eV": {"HSE06": 0.58, "DD-r²SCAN": 0.71, "HISS": 0.69, "r²SCAN": 0.49}, "absorbed_light_that_frees_the_carrier_eV": {"DD-r²SCAN": 10.23}, "doubts_on_the_cross_section": "In HSE06 the capture releases over three times its relaxation energy, where one vibration gives far too little, and other routes usually take over. An attractive centre often captures much faster through its hydrogen-like states.", "direct_multiphonon_cross_section_at_300_K_cm²": {"HSE06": "under 1e-24", "DD-r²SCAN": "under 1e-24", "HISS": "under 1e-24", "r²SCAN": "under 1e-24"}, "in_HSE06": {"coupling_eV_per_u½Å": 0.0057, "coupling_taken_at": "Ga_Si–Ge_Si(+1)", "Sommerfeld_factor_at_300_K": 25.0}}, "hole_capture": {"reaction": "Ga_Si–Ge_Si(0) + h⁺ → Ga_Si–Ge_Si(+1)", "centre": "neutral", "energy_released_eV": {"HSE06": 0.15, "DD-r²SCAN": 1.82, "HISS": 0.7, "r²SCAN": -0.19}, "barrier_rests_on_an_extended_curve_in": "HSE06, DD-r²SCAN and HISS", "barrier_on_the_curves_eV": {"DD-r²SCAN": 0.03, "HISS": 0.09}, "Marcus's_barrier_eV": {"HSE06": 0.19, "DD-r²SCAN": 0.01, "HISS": 0.1, "r²SCAN": 0.21}, "emitted_light_eV": {"DD-r²SCAN": 0.35}, "absorbed_light_that_frees_the_carrier_eV": {"HSE06": 1.31, "DD-r²SCAN": 3.53, "HISS": 2.33, "r²SCAN": 0.2}, "doubts_on_the_cross_section": "A value over 1.0e-14 cm² passes what s-wave scattering allows at 300 K, so it only shows that the capture is very fast.", "direct_multiphonon_cross_section_at_300_K_cm²": {"HSE06": 3.6e-17, "DD-r²SCAN": 1.1e-14, "HISS": 1.1e-15, "r²SCAN": 2.8e-19}, "its_range_among_the_hybrids_in_decades": 2.5, "in_HSE06": {"coupling_eV_per_u½Å": 0.027, "coupling_taken_at": "Ga_Si–Ge_Si(+1)", "Sommerfeld_factor_at_300_K": 1.0, "coefficient_at_300_K_cm³_per_s": 2e-10, "cross_section_cm²": {"150 K": 4.3e-18, "450 K": 1.1e-16}, "its_activation_energy_near_300_K_eV": 0.08}}, "agreement_between_methods": {"the_level_lies": {"in the gap's lower half": "HSE06, DD-r²SCAN and HISS", "outside the gap": "r²SCAN"}, "the_lower_barrier_on_the_curves_is": {"the hole's": "HSE06, DD-r²SCAN, HISS and r²SCAN"}, "the_electron's_capture_is": {"inverted": "HSE06, DD-r²SCAN, HISS and r²SCAN"}, "the_hole's_capture_is": {"not inverted": "HSE06, HISS and r²SCAN", "inverted": "DD-r²SCAN"}, "range_of_λ_among_the_hybrids_as_percent_of_its_mean": 40}, "atoms_in_HSE06": {"orbital_that_takes_the_carrier": "By Löwdin's projections at x = 0.5 and one k-point, which can make like atoms differ, it has 52% on O7 (mostly p), 12% on O9 (mostly p), 8% on O10 (mostly p) and 7% on O5 (mostly p), and 9% on the half of the atoms that is furthest from the defect.", "bonds_and_near_distances_that_change_most_Å_from_+1_to_0": ["O7–Ga1 1.900 → 1.756", "O7–Si1 1.695 → 1.589", "O6–Ga1 1.952 → 2.008", "O9–Si2 1.638 → 1.603", "O8–Si1 1.583 → 1.618", "O5–Ga1 1.744 → 1.777"], "columns": "atom | place at x = 0, in Å from the defect's middle | move to x = 1, in Å | moments at x = 0 and 1, in μB | Bader charges likewise", "nearest_atoms": ["Ge1 | 0.47 -1.28 -1.03 | -0.05 0.04 0.04 | 0.02 0.03 | 2.61 2.61", "Ga1 | -0.47 1.28 1.03 | -0.07 0.15 -0.01 | 0.03 0.01 | 2.04 2.05", "O1 | -0.62 -2.46 -1.58 | 0.00 -0.01 0.02 | 0.00 0.00 | -1.47 -1.48", "O2 | 1.39 -0.53 -2.25 | -0.05 0.00 0.01 | 0.05 0.03 | -1.45 -1.47", "O3 | 1.37 -1.74 0.34 | 0.01 0.00 -0.01 | 0.00 0.00 | -1.46 -1.47", "O4 | 1.21 1.46 1.44 | -0.03 -0.04 -0.02 | 0.00 0.00 | -1.49 -1.52", "O5 | -1.65 0.55 2.08 | 0.06 -0.01 0.06 | 0.07 0.05 | -1.45 -1.49", "O6 | -0.63 0.10 -0.51 | -0.09 -0.04 0.09 | 0.84 0.84 | -0.72 -0.72", "O7 | -1.09 2.83 0.12 | -0.01 0.01 0.03 | 0.74 0.02 | -0.93 -1.51", "Si1 | -2.22 3.24 -1.08 | 0.09 -0.01 0.07 | 0.02 0.00 | 3.33 3.34", "O8 | -3.02 1.98 -1.59 | 0.01 0.02 0.03 | 0.00 0.00 | -1.67 -1.68", "O9 | -1.22 3.77 -2.20 | -0.07 0.00 -0.08 | 0.09 0.00 | -1.61 -1.68", "O10 | -3.10 4.29 -0.29 | 0.01 0.09 -0.12 | 0.07 0.00 | -1.62 -1.67", "Si2 | -0.62 5.18 -2.80 | -0.04 -0.03 -0.02 | 0.00 0.00 | 3.35 3.35"]}, "curves_in_HSE06": {"columns": "x | Q in u½Å | the cell's energy in eV above its own minimum, of Ga_Si–Ge_Si(+1) | of Ga_Si–Ge_Si(0). Brackets mark a point that the curve leaves out, as one charge's electrons are changing their state there or before it, and a dash one that wasn't obtained.", "points": ["-1.98 | -4.66 | 2.595 | –", "-1.45 | -3.41 | 1.398 | –", "-0.95 | -2.24 | 0.601 | (2.076)", "-0.49 | -1.15 | 0.158 | 1.436", "0.00 | 0.00 | 0.000 | 0.822", "0.25 | 0.59 | 0.038 | 0.515", "0.50 | 1.18 | 0.137 | 0.248", "0.75 | 1.76 | (0.253) | 0.066", "1.00 | 2.35 | (0.354) | 0.000", "1.37 | 3.22 | (0.570) | 0.160", "1.71 | 4.02 | – | 0.619", "2.04 | 4.81 | – | 1.419", "2.39 | 5.61 | – | 2.621"]}, "host_crystal": {"primitive_cell_Å": ["4.9192 0.0000 0.0000", "-2.4596 4.2602 0.0000", "0.0000 0.0000 5.4160"], "supercell_matrix": [[-2, 1, 0], [-2, -3, 0], [2, 1, 2]], "nearest_image_Å": 13, "means_over_directions_in_r²SCAN": {"optical_permittivity": 2.4, "static_permittivity": 4.5, "mean_longitudinal_optical_phonon_meV": 124}, "masses_of_one_band_and_valley_in_HSE06": {"electron": {"density_of_states": 0.49, "harmonic_mean": 0.49}, "hole": {"density_of_states": 4.2, "harmonic_mean": 3.0}}}, "notes_on_the_results": {"notes_with_values_in_HSE06_unless_they_name_another_method": ["In HSE06 the carrier moves to other atoms on the way to the conduction band, and the curves follow it. Its first orbital might give a lower barrier.", "In r²SCAN the level lies outside the gap, so one of the two charges would give up its carrier to a band.", "In r²SCAN the carrier's orbital reaches across much of the cell, so its values may depend on the cell's size.", "A level that involves a strongly relaxed state can depend on the cell. "]}, "run_times": ["HSE06 relaxation and search for lower electronic states in our DFT code, 3 runs (144 atoms): 26 to 49 s each on one H100.", "HSE06 in our DFT code: both charges' relaxations, the points of both curves, and the searches for lower electronic states (144 atoms): 179 s on one H100.", "HSE06 relaxation of the perfect supercell, and band edges in the primitive cell, in our DFT code (144 atoms): 15 s on one H200.", "HSE06 electron–phonon couplings with the band edges in our DFT code (144 atoms): 90 s on one H100.", "DD-r²SCAN in our DFT code: both charges' relaxations, the points of both curves, and the searches for lower electronic states (144 atoms): 327 s on one H100.", "DD-r²SCAN relaxation of the perfect supercell, and band edges in the primitive cell, in our DFT code (144 atoms): 14 s on one H200.", "HISS in our DFT code: both charges' relaxations, the points of both curves, and the searches for lower electronic states (144 atoms): 247 s on one H100.", "HISS relaxation of the perfect supercell, and band edges in the primitive cell, in our DFT code (144 atoms): 24 s on one H200.", "r²SCAN in our DFT code: both charges' relaxations, the points of both curves, and the searches for lower electronic states (144 atoms): 668 s on 32 vCPUs (Intel Xeon 6975P-C).", "r²SCAN relaxation of the perfect supercell, and band edges in the primitive cell, in our DFT code (144 atoms): 10 s on 32 vCPUs (AMD EPYC)."]}